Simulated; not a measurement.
{"formula": "AgCuHgI4", "space_group": "P222", "property": "relaxed structure and formation energy", "method": {"name": "r²SCAN+rVV10", "program": "dft"}, "notes": ["A learned potential took the relaxation's first steps, and DFT finished it. No distortion of lower symmetry was looked for, except any that an order of spins or orbitals brings, so the crystal may be unstable against one.", "The values with spin–orbit coupling rest on a further run, with no atom moved. All the others leave it out.", "The hull is built from a list of measured and predicted phases of these elements, in the same method. Most of those were relaxed by a learned potential and then loosely by DFT, which in a few left the potential's cell as it was.", "In our tests the cohesive energies of 22 transition metals missed by 0.4 eV per atom on average, and a compound carries its elements' errors in proportion.", "The formation energy is relative to fcc Ag, fcc Cu, solid Hg and solid I₂.", "Our list of phases has no other structure of this formula, so none was compared.", "r²SCAN binds monovalent Cu in halides too weakly against divalent Cu and the metal, by 0.3 to 0.5 eV for each Cu atom in our tests against measurement. So it makes the real CuCl, CuBr and CuI unstable, and halides with less Cu too stable.", "r²SCAN+rVV10 puts Cu's and Ag's filled d levels too high, so such a compound's gap is typically 1 to 2 eV too narrow, and can close.", "With spin–orbit coupling a gap in r²SCAN+rVV10 is usually too narrow, so it needn't be nearer the real one than the gap without."], "structure": {"cell": {"a": 6.19, "b": 6.3, "c": 6.208}, "sites": [["Ag", "1a", 0, 0, 0], ["Cu", "1e", 0.5, 0.5, 0], ["Hg", "1g", 0, 0.5, 0.5], ["I", "4u", 0.283, 0.2467, 0.2503]], "relaxed_in": "r²SCAN+rVV10", "before_relaxation": {"source": "a calculated one from the Open Quantum Materials Database", "space_group": "P222", "cell": {"a": 6.3, "b": 6.406, "c": 6.438}, "sites": [["Ag", "1a", 0, 0, 0], ["Cu", "1e", 0.5, 0.5, 0], ["Hg", "1g", 0, 0.5, 0.5], ["I", "4u", 0.2788, 0.2511, 0.2439]]}}, "values": {"formation_energy_eV_per_atom": -0.264, "energy_above_hull_meV_per_atom": 11, "cohesive_energy_eV_per_atom": 2.24, "band_gap_eV": 0.89, "gap_is_direct": false, "least_direct_gap_eV": 0.9, "density_g_per_cm3": 6.03, "volume_Å3_per_atom": 34.59, "magnetic_order": "none", "formation_energy_with_spin_orbit_eV_per_atom": -0.254, "band_gap_with_spin_orbit_eV": 0.74, "least_direct_gap_with_spin_orbit_eV": 0.74, "dimensions_of_bonding": 3, "is_polar": false, "nearest_neighbours_Å": {"Cu–I": 2.6, "Ag–I": 2.81, "Hg–I": 2.83}, "neighbours": {"Ag": "4 I at 2.81 Å [AgI₄ tetrahedron, angles 103 to 113°]", "Cu": "4 I at 2.60 Å [CuI₄ tetrahedron, angles 104 to 118°]", "Hg": "4 I at 2.83 Å [HgI₄ tetrahedron, angles 104 to 114°]", "I": "1 Cu at 2.60 Å, 1 Ag at 2.81 Å and 1 Hg at 2.83 Å"}, "lowest_mixture_of_other_formulas": [{"formula": "HgI2", "space_group": "Cmc2_1", "share_of_atoms": 0.429, "formation_energy_eV_per_atom": -0.332, "structure_is_from": "the Materials Project"}, {"formula": "AgI", "space_group": "P6_3mc", "share_of_atoms": 0.286, "formation_energy_eV_per_atom": -0.269, "structure_is_from": "the Materials Project"}, {"formula": "Cu4I5", "space_group": "I-4", "share_of_atoms": 0.257, "formation_energy_eV_per_atom": -0.215, "structure_is_from": "OQMD"}, {"formula": "Cu", "share_of_atoms": 0.029}], "energy_above_that_mixture_meV_per_atom": 11}, "notes_on_the_results": {"notes": ["Through its 4 I, Ag shares corners with 4 Cu and 4 Hg. Through its 4 I, Cu shares corners with 4 Ag and 4 Hg. Through its 4 I, Hg shares corners with 4 Ag and 4 Cu.", "No lower state came from starting with parallel or opposed spins.", "The band gap is indirect, from Γ to the zone-boundary point k = (0.5, 0.5, 0.5). The least direct gap lies at Γ. Here k is in the reciprocal axes of the conventional cell."], "on_the_method": {"known_error": "On compounds with a large volume per atom in our tests, it missed measured formation enthalpies by 0.06 eV per atom and volumes by 1.7% on average. Its competing phases and elements may have used any of our builds. Put on one zero, their energies agreed within 0.13 meV per atom in nine of ten, but about one magnetic run in fifty ended in another state."}}, "run_times": {"relaxation_and_ground_state": ["The learned potential PET-MAD, first guess at the structure, which DFT may not use (7 atoms): 11 s on 4 vCPUs (AMD EPYC).", "r²SCAN+rVV10 single point, 6 runs (7 atoms): from 14 s (54 k-points, light settings) to 39 s (6×6×6 k-mesh) on 4 vCPUs (Intel Xeon), summing to 2.5 min.", "r²SCAN+rVV10 relaxation (7 atoms, 96 k-points, 7 steps): 16 s on 16 vCPUs (Intel Xeon).", "r²SCAN+rVV10 single point with band energies (7 atoms, 96 k-points, bands at 91 k-points): 12 s on 16 vCPUs (Intel Xeon).", "r²SCAN+rVV10 single point with band energies (7 atoms, 96 k-points, bands at 8 k-points): 21 s on 4 vCPUs (Intel Xeon).", "r²SCAN+rVV10+SOC single point with band energies, 2 runs (7 atoms, 54 k-points): 9 s (with a search for the band edges over many further k-points) and 16 s (bands at 13 k-points) on 16 vCPUs.", "Together these used 26 vCPU-minutes."]}}